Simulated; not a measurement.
{"formula": "LaY2P", "space_group": "R-3m", "property": "electric field gradients and quadrupole couplings", "method": {"name": "r²SCAN+rVV10", "program": "dft", "known_error": "These runs use the DFT code's usual PAW data, as the ground state did."}, "notes": ["The gradients are for atoms at rest. Vzz is the tensor's principal value of largest size. A coupling is the size of eQVzz/h, for the isotope's tabulated quadrupole moment Q (Stone, IAEA, INDC(NDS)-0833, 2021).", "The gradients are those of the magnetic state, whose order, uneven filling of the orbitals or slight distortion can give a site a gradient or an asymmetry that the structure's symmetry forbids. Where it makes a site's atoms differ, the largest is given. An NQR line leaves out the hyperfine field of that order, which would split it.", "The remaining notes are on the crystal's structure and ground state.", "r²SCAN+rVV10 can give a metal moments that are too large, or that the real one lacks, and can choose the wrong order."], "caution": "Some of these results are doubtful; see the notes after them.", "values": {"sites": {"La": {"Vzz_1e21_V_per_m2": -15.9, "asymmetry": 0.0, "Vzz_axis": "along c", "isotope": "139La", "quadrupole_coupling_size_MHz": 79.2, "highest_NQR_line_MHz": 17.0}, "Y": {"Vzz_1e21_V_per_m2": -1.58, "asymmetry": 0.0}, "P": {"Vzz_1e21_V_per_m2": 1.3, "asymmetry": 0.0}}}, "structure": {"cell": {"a": 3.845, "c": 28.985}, "sites": [["La", "3a", 0, 0, 0], ["Y", "6c", 0, 0, 0.2224], ["P", "3b", 0, 0, 0.5]], "relaxed_in": "r²SCAN+rVV10", "starting_structure": "a calculated one from the Alexandria database"}, "ground_state": {"method": "r²SCAN+rVV10", "program": "dft", "energy_above_hull_meV_per_atom": 110, "magnetic_order": "antiferromagnetic"}, "notes_on_the_results": {"notes": ["At Y and P, a coarser mesh of k-points may change the gradient by up to a quarter, or by 0.04 × 10²¹ V/m² where it is small."]}, "run_times": {"this_property": ["r²SCAN+rVV10 single point with electric field gradients (8 atoms, 1,936 k-points, spin-polarised): 84 s on 16 vCPUs (Intel Xeon).", "r²SCAN+rVV10 single point with electric field gradients on a coarser k-mesh as a check (8 atoms, 968 k-points, spin-polarised): 2.8 min on 4 vCPUs (Intel Xeon).", "Together these used 34 vCPU-minutes."]}}